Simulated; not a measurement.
{"formula": "C10H26Cl2MgN6O8", "space_group": "P-1", "property": "spin–orbit splittings at the band edges", "method": {"name": "r²SCAN with spin–orbit coupling", "program": "dft", "known_error": "In our tests on 11 semiconductors with no atom heavier than tellurium, r²SCAN's split-off energies were typically 5% under the measured ones (in Carrier and Wei, arXiv:cond-mat/0403409), while its gaps are usually too narrow, and its spin splittings have had only one test against measurement (Sakano et al., arXiv:1205.3005)."}, "notes": ["The bands, and so the gap, were made self-consistent with spin–orbit coupling, with no atom moved.", "The crystal has an inversion, which with time reversal keeps every level twofold, so no band's spins are split.", "Coordinates of k are in the reciprocal axes of the conventional cell.", "The remaining notes are on the crystal's structure and ground state.", "In a crystal of molecules, the gap in r²SCAN+rVV10 was typically 35 to 45% narrower than by G₀W₀ in our tests."], "structure": {"cell": {"a": 7.446, "b": 7.473, "c": 10.121, "alpha": 104.09, "beta": 93.72, "gamma": 116.58}, "sites": [["N", "2i", 0.1209, 0.8455, 0.6071], ["N", "2i", 0.1137, 0.3298, 0.608], ["N", "2i", 0.438, 0.8656, 0.6277], ["H", "2i", 0.0282, 0.4713, 0.7765], ["H", "2i", 0.1392, 0.863, 0.7817], ["H", "2i", 0.1148, 0.0056, 0.2553], ["H", "2i", 0.1596, 0.8454, 0.1469], ["H", "2i", 0.239, 0.8337, 0.9162], ["H", "2i", 0.2851, 0.4072, 0.0722], ["H", "2i", 0.3142, 0.6359, 0.3571], ["H", "2i", 0.3222, 0.2477, 0.6887], ["H", "2i", 0.3201, 0.4729, 0.7963], ["H", "2i", 0.3883, 0.2694, 0.0239], ["H", "2i", 0.4358, 0.4902, 0.6485], ["H", "2i", 0.4787, 0.9716, 0.7236], ["H", "2i", 0.4521, 0.1625, 0.412], ["Mg", "1a", 0, 0, 0], ["C", "2i", 0.0212, 0.6184, 0.3326], ["C", "2i", 0.0642, 0.2162, 0.468], ["C", "2i", 0.2076, 0.6769, 0.4063], ["C", "2i", 0.2564, 0.7976, 0.5478], ["C", "2i", 0.3112, 0.3887, 0.69], ["O", "2i", 0.0646, 0.902, 0.1612], ["O", "2i", 0.1262, 0.8489, 0.8765], ["O", "2i", 0.1948, 0.1755, 0.4163], ["O", "2i", 0.2803, 0.2746, 0.0723], ["Cl", "2i", 0.3669, 0.7316, 0.0746]], "relaxed_in": "r²SCAN+rVV10", "starting_structure": "a measured one from the Crystallography Open Database"}, "values": {"r²SCAN_gap_without_the_coupling_eV": 3.66, "r²SCAN_gap_with_the_coupling_eV": 3.66, "valence_top_at": "near k = (−0.26, 0.08, 0.33)", "conduction_bottom_at": "zone-boundary point k = (0, 0.5, −0.5)", "valence_spin_splitting_meV": 0, "valence_spin_splitting_coefficient_α_eV_Å": 0, "conduction_spin_splitting_meV": 0, "conduction_spin_splitting_coefficient_α_eV_Å": 0}, "ground_state": {"method": "r²SCAN+rVV10", "program": "dft", "energy_above_hull_meV_per_atom": 100, "magnetic_order": "none"}, "notes_on_the_results": {"notes": ["Without the coupling, neither edge is a threefold level that lies clear of the other bands, so no split-off energy is given.", "The remaining notes are on the crystal's structure and ground state.", "Its volume ends 11% smaller and its cell's b ends 6% shorter than in the measured structure from which it began. The calculation leaves out thermal and zero-point expansion."]}, "run_times": {"this_property": ["r²SCAN single point, 2 runs (53 atoms): 7 s (18 k-points) and 17 s (90 k-points) on 16 vCPUs.", "r²SCAN single point with band energies, 2 runs (53 atoms, 18 k-points): 15 s (bands at 67 k-points) and 23 s (bands at 92 k-points) on 16 vCPUs.", "r²SCAN+SOC single point with band energies (53 atoms, 18 k-points, with a search for the band edges over many further k-points): 17 s on 16 vCPUs (AMD EPYC).", "Together these used 21 vCPU-minutes."]}}